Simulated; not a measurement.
{"formula": "Cs2YbMgAs2", "space_group": "P-4m2", "property": "band gap", "method": {"name": "HSE06, without phonons or spin–orbit coupling, but for the values that name the coupling", "program": "dft", "known_error": "In our tests on two compounds of divalent ytterbium, HSE06's gap without spin–orbit coupling was 0.3 and 0.85 eV narrower than the measured one."}, "notes": ["HSE06's band edges were sought on its k-mesh, at points where the ground state's bands lie at or near their edges, and where its own levels pointed to a narrower gap. So a place that symmetry doesn't fix is usually taken from those bands, and is only rough.", "The change that spin–orbit coupling makes to the gap is from HSE06 made self-consistent with it.", "HSE06 puts ytterbium's filled 4f levels too high, so a gap that starts from them is too narrow, and far too narrow with the coupling.", "Coordinates of k are in the reciprocal axes of the conventional cell.", "The remaining notes are on the crystal's structure and ground state.", "r²SCAN binds trivalent Yb too weakly, by about 0.6 eV for each Yb atom beyond its usual error, and divalent YbCl₂ by 0.4, in our tests against measurement.", "r²SCAN puts ytterbium's filled 4f states too high, so the real gap may be much wider than r²SCAN's."], "structure": {"cell": {"a": 4.831, "c": 8.41}, "sites": [["Cs", "2g", 0, 0.5, 0.3674], ["Yb", "1a", 0, 0, 0], ["Mg", "1b", 0.5, 0.5, 0], ["As", "2g", 0, 0.5, 0.8248]], "relaxed_in": "r²SCAN+rVV10", "starting_structure": "a calculated one from the Open Quantum Materials Database"}, "values": {"band_gap_eV": 1.29, "gap_type": "indirect", "valence_top_at": "near k = (0.2, 0.2, 0)", "conduction_bottom_at": "Γ", "least_direct_gap_eV": 1.32, "least_direct_gap_at": "Γ", "band_gap_with_spin_orbit_eV": 0.78, "gap_type_with_spin_orbit": "indirect, but nearly direct", "least_direct_gap_with_spin_orbit_eV": 0.8}, "ground_state": {"method": "r²SCAN+rVV10", "program": "dft", "energy_above_hull_meV_per_atom": 0, "band_gap_eV": 0.06, "band_gap_with_spin_orbit_eV": 0.0, "magnetic_order": "none"}, "notes_on_the_results": {"notes": ["The remaining notes are on the crystal's structure and ground state.", "Spin–orbit coupling takes the ground state's density of states at the Fermi level from 0.00 to 5.84 per eV per atom."]}, "run_times": {"this_property": ["HSE06 single point with band energies (6 atoms, 72 k-points, bands at 3 k-points): 82 s on 16 vCPUs (Intel Xeon).", "HSE06+SOC single point with band energies, 2 runs (6 atoms, 72 k-points): 4.0 min (bands at 1 k-point) and 14 min (bands at 3 k-points) on 16 vCPUs.", "Together these used 5.0 vCPU-hours."]}}